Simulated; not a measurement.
{"property": "hyperfine couplings of a paramagnetic defect, as ESR and ENDOR would see them", "host": "α-Al₂O₃", "formula": "Al2O3", "defect": "Ca on a site of Al next to Hf on a site of Al", "symbol": "Ca_Al–Hf_Al", "charge": 1, "spin_S": "1/2", "method": "Every coupling is calculated by DFT, and not measured, in the plane-wave PAW program VASP 6.6.1 (a patched build), with the tensors as in Szász, Hornos, Marsman and Gali (Phys. Rev. B 88, 075202). Each is under its method's name: the screened hybrid HSE06; DD-PBE0, an unscreened hybrid with a share of 1/ε∞ = 0.322 of exact exchange (with ε∞ from r²SCAN in our DFT code); the meta-GGA r²SCAN; or the GGA PBEsol. With less exact exchange a trapped carrier tends to spread further. The cell has 190 sites, on r²SCAN's lattice from our DFT code, with the Γ point alone, a cutoff of 400 eV and the PAW files Al_GW, Ca_sv_GW, Hf_sv and O. The starting structure and the spin came from an earlier search over sites, shapes and spins, in r²SCAN and HSE06 in our DFT code. HSE06 relaxed it at that spin, aiming at forces under 0.05 eV/Å. Each method was then made self-consistent at that one structure and spin, from HSE06's orbitals. The contact term includes VASP's perturbative term for the core's polarisation at O, which VASP finds with a GGA's potential in every method. It leaves out the frozen core's polarisation at Al, Ca and Hf. No quadrupole coupling is given for Hf, as the field gradient there depends too much on the PAW file or on spin–orbit coupling. The calculation is scalar-relativistic, with no spin–orbit coupling, and so has no g shift and no orbital term. It has no vibrations either. Nuclear spins, moments and abundances are from EasySpin's table, after Stone (IAEA INDC(NDS)-0658 and 0650).", "lab_check": "For nuclei other than transition-metal guests' own, the method passed its check against 73 measured couplings of 45 centres: HSE06's median error in a coupling's size was 7%, with 65 within 30%. DD-PBE0's was 7%, r²SCAN's 10% and PBEsol's 19%. HSE06's median error in 16 measured quadrupole couplings' sizes was 8%, and 58 of 71 centres had the point group of their source's model. Signs weren't checked, and many of the measured values were read from abstracts or from others' tables. Another 8 measured centres have no finished calculation.", "known_error": "In tests in HSE06 on a few centres, the largest coupling of the atom with the most spin changed by up to 7% in a cell twice as large (5 centres, in SiC, AlN, Si₃N₄ and HfO₂), by up to 3% with a higher cutoff and finer grids (9 centres), and by under 1% when relaxed further (10). In the first two of those tests, weaker couplings changed by up to 11% and 6%. All of those were at the Γ point. For five more centres in smaller cells of InGaZnO₄, In₂O₃ and ZnO, three of them at a mean-value point, the higher cutoff and finer grids changed none by over 4%. In narrower gaps the spin reaches further, and the errors are larger: for Se⁺ in Si, in PBEsol, 512 sites on a mesh changed the nearest Si's coupling by about 20%, and a weaker one by over a factor of two. Each PAW file was tested on a few small radicals or free ions, against all-electron X2C in PySCF in the same functional, with the coupling's operator by our own code. Each isotope below has VASP's error in a for the worst test with s-like spin, and for the worst with pure p or d spin, whose a comes from polarisation alone, where there was such a test. Those errors are percentages of the all-electron HSE06 value, and a positive one lies on the side away from zero. With p or d spin, much of r²SCAN's and PBEsol's difference from HSE06 in a is this error in the core's treatment, so b and the atoms' spins compare the functionals more fairly. The field gradients weren't tested in that way. Quadrupole couplings of B, Zn, Ga, Ge and In may be somewhat off. Searching 61 defects again, with three times the random moves, found a lower state at 7 of their 183 stable charges (4%).", "definitions": "Couplings are for H = S·A·I, with the state's whole spin S, and include the sign of the isotope's magnetic moment. The isotropic part a is the contact term. The axial part b is half of the dipolar principal value of largest size, so an axial tensor has a + 2b along its axis and a − b across it. At g = 2, 28.0 MHz splits a line by 1 mT. Vzz is the electric field gradient's principal value of largest size, and η is |Vxx − Vyy|/|Vzz|. In the methods other than HSE06, b and Vzz are from the principal values whose axes lie nearest to HSE06's. An atom's spin is the net spin, in electrons, of all the space that is nearer to it than to any other atom, so a vacancy's is shared among its neighbours. The parts by angular momentum are those within its PAW sphere, which misses much of a diffuse orbital and can take in some of a neighbour's. Places are in Å from the defect's middle. They and the axes are in the Cartesian frame of the primitive cell below. A small v is a vacancy.", "notes": ["The quadrupole coupling of Al may be somewhat too small, through its PAW file."], "structure_in_HSE06": {"in_words": "One Ca lies 0.42 Å from a 6-fold site of Al, with 6 O at 2.06 to 2.41 Å. One Hf lies on a 6-fold site of Al, with 6 O at 2.00 to 2.07 Å. Those two atoms are 3.05 Å apart.", "atoms_as_element_x_y_z_spin": ["Ca 0.05 -0.01 1.52 0.02", "Hf -0.05 0.01 -1.52 0.00", "O -1.03 1.50 -2.43 0.00", "O -0.84 -1.61 -2.42 0.00", "O 1.75 0.11 -2.43 0.00", "O -1.63 0.02 -0.21 0.00", "O -0.91 1.76 1.99 0.00", "O -1.13 -1.63 2.00 0.00", "O 0.79 1.37 -0.22 0.00", "O 0.76 -1.40 -0.23 0.00", "O 2.11 -0.20 2.02 0.44", "O 3.87 -1.37 1.86 0.48"]}, "spin_on_all_atoms_by_element": {"HSE06": {"Al": -0.02, "Ca": 0.02, "Hf": 0.0, "O": 1.0}, "DD-PBE0": {"Al": -0.02, "Ca": 0.01, "Hf": 0.0, "O": 1.0}, "r²SCAN": {"Al": -0.01, "Ca": 0.02, "Hf": 0.0, "O": 1.0}, "PBEsol": {"Al": -0.01, "Ca": 0.02, "Hf": 0.0, "O": 0.99}}, "isotopes": {"⁴³Ca": {"I": "7/2", "γ/2π_MHz/T": -2.869, "Q_barn": -0.0408, "natural_abundance_percent": 0.135, "tests_on_radicals": {"with s-like spin": {"all_electron_a_in_HSE06_MHz": -299, "VASP's_error_percent": {"HSE06": 2, "r²SCAN": 3, "PBEsol": 3}}, "VASP's_error_in_b_in_HSE06_percent": -3}}, "¹⁷⁷Hf": {"I": "7/2", "γ/2π_MHz/T": 1.728, "Q_barn": 3.37, "natural_abundance_percent": 18.6, "tests_on_radicals": {"with pure d spin": "none", "with s-like spin": {"all_electron_a_in_HSE06_MHz": 511, "VASP's_error_percent": {"HSE06": 10, "r²SCAN": 10, "PBEsol": 12}}, "VASP's_error_in_b_in_HSE06_percent": -7}}, "¹⁷O": {"I": "5/2", "γ/2π_MHz/T": -5.774, "Q_barn": -0.0256, "natural_abundance_percent": 0.038, "tests_on_radicals": {"with s-like spin": {"all_electron_a_in_HSE06_MHz": -275, "VASP's_error_percent": {"HSE06": 3, "r²SCAN": 15, "PBEsol": 6}}, "with pure p spin": {"all_electron_a_in_HSE06_MHz": -58.8, "VASP's_error_percent": {"HSE06": 5, "r²SCAN": 69, "PBEsol": 19}}, "VASP's_error_in_b_in_HSE06_percent": 2}}, "²⁷Al": {"I": "5/2", "γ/2π_MHz/T": 11.103, "Q_barn": 0.1466, "natural_abundance_percent": 100.0, "tests_on_radicals": {"with s-like spin": {"all_electron_a_in_HSE06_MHz": 640, "VASP's_error_percent": {"HSE06": -1, "r²SCAN": -5, "PBEsol": 0}}, "with pure p spin": {"all_electron_a_in_HSE06_MHz": -118, "VASP's_error_percent": {"HSE06": 4, "r²SCAN": 11, "PBEsol": -4}}, "VASP's_error_in_b_in_HSE06_percent": 0}}}, "about_the_shells": "No symmetry was imposed on the runs. The approximate point group has those of the crystal's operations that keep the nearby atoms within 0.07 Å (0.2 Å in a flexible network, if its bonds match), and the main spins and their couplings within 15%, in HSE06 or on a mesh if one was run. Spins and tensors are averaged over it, since the supercell and its k-point often have less symmetry than the defect. Where they split like nuclei by more than that, the group found is too low. A shell is the nuclei of one element that lie about as far from the defect's middle and whose principal values match within about 5% of the largest, by symmetry or by chance. Its values are their mean, and its place, neighbours and axis are those of one of them. Only the defect's own atoms, those with the most spin and the most strongly coupled are given, and none that lies nearly as close to the defect's image in the next cell. The values are for one frozen structure, whose spin can be gathered on fewer atoms than ESR finds. A real centre that hops or tunnels between like distortions shows their average, and one on another of the host's sites may differ.", "approximate_point_group": "C1", "shells": [{"nucleus": "⁴³Ca", "count": 1, "role": "the defect's own", "place_Å": "0.05 -0.01 1.52", "from_the_nearest_atom_with_the_most_spin_Å": 4.07, "neighbours": "6 O at 2.06 to 2.41 Å", "spin_on_each_atom": {"HSE06": 0.016, "DD-PBE0": 0.015, "r²SCAN": 0.016, "PBEsol": 0.018}, "spin_in_its_sphere_in_HSE06": {"s": 0.003, "p": 0.006, "d": 0.01}, "isotropic_a_MHz": {"HSE06": -12.5, "DD-PBE0": -13.2, "r²SCAN": -10.2, "PBEsol": -5.02}, "axial_b_MHz": {"HSE06": -3.63, "DD-PBE0": -3.54, "r²SCAN": -3.85, "PBEsol": -4.2}, "principal_values_in_HSE06_MHz": [-19.7, -8.86, -8.85], "axis_of_b_in_HSE06": "0.96 -0.01 0.28", "quadrupole_coupling_eQVzz/h_MHz": {"HSE06": -5.89, "DD-PBE0": -5.95, "r²SCAN": -5.81, "PBEsol": -5.56}, "η_in_HSE06": 0.56}, {"nucleus": "¹⁷⁷Hf", "count": 1, "role": "the defect's own", "place_Å": "-0.05 0.01 -1.52", "from_the_nearest_atom_with_the_most_spin_Å": 5.35, "neighbours": "6 O at 2.00 to 2.07 Å", "spin_on_each_atom": {"HSE06": 0.0, "DD-PBE0": 0.0, "r²SCAN": 0.0, "PBEsol": 0.0}, "isotropic_a_MHz": {"HSE06": -0.17, "DD-PBE0": -0.12, "r²SCAN": -0.34, "PBEsol": -0.49}, "axial_b_MHz": {"HSE06": 0.03, "DD-PBE0": 0.03, "r²SCAN": 0.03, "PBEsol": 0.02}, "principal_values_in_HSE06_MHz": [-0.2, -0.19, -0.11]}, {"nucleus": "¹⁷O", "count": 1, "role": "the one with the most spin in HSE06", "place_Å": "3.87 -1.37 1.86", "neighbours": "4 Al at 1.87 to 2.18 Å and 1 O at 2.12 Å", "spin_on_each_atom": {"HSE06": 0.483, "DD-PBE0": 0.499, "r²SCAN": 0.441, "PBEsol": 0.392}, "spin_in_its_sphere_in_HSE06": {"s": 0.011, "p": 0.415}, "isotropic_a_MHz": {"HSE06": -60.3, "DD-PBE0": -66.8, "r²SCAN": -78.6, "PBEsol": -36.0}, "core's_part_of_a_in_HSE06_MHz": 67.2, "axial_b_MHz": {"HSE06": -79.9, "DD-PBE0": -82.6, "r²SCAN": -73.2, "PBEsol": -63.2}, "principal_values_in_HSE06_MHz": [-220, 19.7, 19.5], "axis_of_b_in_HSE06": "0.76 -0.55 -0.34", "quadrupole_coupling_eQVzz/h_MHz": {"HSE06": -8.17, "DD-PBE0": -8.55, "r²SCAN": -7.18, "PBEsol": -5.96}, "η_in_HSE06": 0.4}, {"nucleus": "¹⁷O", "count": 1, "place_Å": "2.11 -0.20 2.02", "from_the_nearest_atom_with_the_most_spin_Å": 2.12, "neighbours": "3 Al at 1.86 to 1.94 Å, 1 O at 2.12 Å and 1 Ca at 2.13 Å", "spin_on_each_atom": {"HSE06": 0.436, "DD-PBE0": 0.442, "r²SCAN": 0.411, "PBEsol": 0.369}, "spin_in_its_sphere_in_HSE06": {"s": 0.012, "p": 0.376}, "isotropic_a_MHz": {"HSE06": -71.7, "DD-PBE0": -77.7, "r²SCAN": -86.1, "PBEsol": -48.2}, "core's_part_of_a_in_HSE06_MHz": 60.9, "axial_b_MHz": {"HSE06": -73.0, "DD-PBE0": -74.4, "r²SCAN": -68.8, "PBEsol": -59.6}, "principal_values_in_HSE06_MHz": [-218, 1.61, 1.08], "axis_of_b_in_HSE06": "0.94 -0.33 -0.01", "quadrupole_coupling_eQVzz/h_MHz": {"HSE06": -6.75, "DD-PBE0": -6.97, "r²SCAN": -6.0, "PBEsol": -4.89}, "η_in_HSE06": 0.26}, {"nucleus": "²⁷Al", "count": 1, "place_Å": "2.33 -1.42 3.41", "from_the_nearest_atom_with_the_most_spin_Å": 2.18, "neighbours": "6 O at 1.79 to 2.18 Å", "spin_on_each_atom": {"HSE06": -0.007, "DD-PBE0": -0.008, "r²SCAN": -0.005, "PBEsol": -0.002}, "spin_in_its_sphere_in_HSE06": {"s": -0.003, "p": -0.004, "d": -0.001}, "isotropic_a_MHz": {"HSE06": -22.9, "DD-PBE0": -25.5, "r²SCAN": -17.9, "PBEsol": -14.0}, "axial_b_MHz": {"HSE06": 0.5, "DD-PBE0": 0.57, "r²SCAN": 0.34, "PBEsol": 0.06}, "principal_values_in_HSE06_MHz": [-23.7, -23.2, -21.9], "axis_of_b_in_HSE06": "-0.42 0.72 -0.55", "quadrupole_coupling_eQVzz/h_MHz": {"HSE06": -6.82, "DD-PBE0": -6.81, "r²SCAN": -6.75, "PBEsol": -6.9}, "η_in_HSE06": 0.82}, {"nucleus": "²⁷Al", "count": 1, "place_Å": "2.40 -1.44 0.55", "from_the_nearest_atom_with_the_most_spin_Å": 1.97, "neighbours": "6 O at 1.80 to 2.01 Å", "spin_on_each_atom": {"HSE06": -0.007, "DD-PBE0": -0.008, "r²SCAN": -0.007, "PBEsol": -0.005}, "spin_in_its_sphere_in_HSE06": {"s": -0.002, "p": -0.003, "d": -0.002}, "isotropic_a_MHz": {"HSE06": -15.8, "DD-PBE0": -16.9, "r²SCAN": -13.7, "PBEsol": -12.7}, "axial_b_MHz": {"HSE06": -0.57, "DD-PBE0": -0.54, "r²SCAN": -0.54, "PBEsol": -0.58}, "principal_values_in_HSE06_MHz": [-16.9, -15.8, -14.6], "quadrupole_coupling_eQVzz/h_MHz": {"HSE06": 4.71, "DD-PBE0": 4.73, "r²SCAN": 4.58, "PBEsol": 4.69}, "η_in_HSE06": 0.43}, {"nucleus": "²⁷Al", "count": 1, "place_Å": "4.77 0.07 1.06", "from_the_nearest_atom_with_the_most_spin_Å": 1.87, "neighbours": "6 O at 1.84 to 1.97 Å", "spin_on_each_atom": {"HSE06": -0.004, "DD-PBE0": -0.005, "r²SCAN": -0.004, "PBEsol": -0.003}, "spin_in_its_sphere_in_HSE06": {"s": -0.001, "p": -0.003, "d": -0.001}, "isotropic_a_MHz": {"HSE06": -11.3, "DD-PBE0": -11.8, "r²SCAN": -11.1, "PBEsol": -9.52}, "axial_b_MHz": {"HSE06": 0.75, "DD-PBE0": 0.75, "r²SCAN": 0.65, "PBEsol": 0.61}, "principal_values_in_HSE06_MHz": [-12.4, -11.7, -9.79], "axis_of_b_in_HSE06": "0.71 0.57 -0.41", "quadrupole_coupling_eQVzz/h_MHz": {"HSE06": 1.26, "DD-PBE0": 1.26, "r²SCAN": 1.29, "PBEsol": 1.41}, "η_in_HSE06": 0.68}, {"nucleus": "¹⁷O", "count": 1, "place_Å": "6.35 -2.63 1.95", "from_the_nearest_atom_with_the_most_spin_Å": 2.79, "neighbours": "4 Al at 1.84 to 1.98 Å", "spin_on_each_atom": {"HSE06": 0.023, "DD-PBE0": 0.02, "r²SCAN": 0.03, "PBEsol": 0.035}, "spin_in_its_sphere_in_HSE06": {"s": 0.001, "p": 0.02}, "isotropic_a_MHz": {"HSE06": -3.47, "DD-PBE0": -3.76, "r²SCAN": -4.88, "PBEsol": -2.15}, "core's_part_of_a_in_HSE06_MHz": 3.37, "axial_b_MHz": {"HSE06": -4.26, "DD-PBE0": -3.85, "r²SCAN": -5.44, "PBEsol": -5.86}, "principal_values_in_HSE06_MHz": [-12.0, 0.82, 0.77], "axis_of_b_in_HSE06": "0.92 -0.33 0.22", "quadrupole_coupling_eQVzz/h_MHz": {"HSE06": 2.15, "DD-PBE0": 2.19, "r²SCAN": 1.92, "PBEsol": 1.81}, "η_in_HSE06": 0.69}], "agreement_between_methods": {"about": "Each is against HSE06. The overlap is 1 − Σ|s − s′|/Σ(|s| + |s′|) over all atoms, and is 1 where their spins are the same. The counts and the mean are over the shells above that have a principal value of 5 MHz or more in HSE06, and the mean is of the changes' sizes, in the principal value whose axis lies nearest to that of HSE06's largest.", "DD-PBE0": {"overlap_of_the_atoms'_spins": 0.98, "shells_with_the_same_sign_of_a": "7 of 7", "same_strongest_shell": true, "mean_change_in_the_largest_principal_value_percent": 5}, "r²SCAN": {"overlap_of_the_atoms'_spins": 0.93, "shells_with_the_same_sign_of_a": "7 of 7", "same_strongest_shell": true, "mean_change_in_the_largest_principal_value_percent": 12}, "PBEsol": {"overlap_of_the_atoms'_spins": 0.85, "shells_with_the_same_sign_of_a": "7 of 7", "same_strongest_shell": false, "mean_change_in_the_largest_principal_value_percent": 24}}, "host_crystal": {"space_group": "R-3c", "primitive_cell_Å": ["-4.7596 0.0000 0.0000", "2.3798 -4.1219 0.0000", "-2.3798 1.3740 4.3321"], "supercell_matrix": [[-2, -3, -1], [0, 2, -1], [3, 0, -1]], "nearest_image_Å": 12.7}, "run_times": ["a rough start in PBEsol or PBEsol+U, an HSE06 relaxation, and the couplings in HSE06 and then in the three other methods, in VASP (190 atoms): 4,393 s on 16 vCPUs (AMD EPYC)."]}